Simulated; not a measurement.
{"series": "on β-Si₃N₄(0001) with 6.0 NH₂ and 6.0 NH per nm²: first MCl₄ binds at N–H and loses Cl as HCl; then NH₃ replaces the grafted group's Cl with NH₂, releasing HCl (twice); and in this step NH₃ replaces the grafted group's Cl with NH₂, releasing HCl", "what_changes": "the central atom M", "about": "These values are gathered from the members' own records, and the series may have further members that aren't given here. A pair of members is compared in the methods that have both. The methods disagree on it if two put it in opposite orders, each by more than any stated margin, and it's otherwise too close to tell if one is within that margin. Signs are counted likewise. A percentage is null where the mean size is within the margin. Agreement between methods doesn't show that they're right.", "quantities": [{"quantity": "the barrier from the lowest earlier minimum on the surface to the saddle, in eV", "methods_and_checks": [{"for": ["Si"], "about": "Plane-wave PAW DFT on slabs in VASP 6.6.1, with no zero-point terms. A learned potential proposed the structures, r²SCAN+rVV10 converged them, and any other method is a single point on those. This sort of step missed our check against measurements. Against 4 measured apparent activation energies, of silanes with silica's OH and of water with Al–CH₃, with zero-point terms added, r²SCAN+rVV10 was off by 0.27 eV on average (31% of their mean size), and too low in 2. On the same structures the error was 0.26 eV (30%) in HSE06-D3(BJ), 0.28 eV (33%) in rev-vdW-DF2, 0.48 eV (56%) in RPBE. Of 5 differences over 0.3 eV between those cases, r²SCAN+rVV10 had the right sign in 3, and was off by 0.45 eV (55%) on average. One reference was measured in supercritical CO₂, and one is our slope through two measured rates. No barrier of a metal precursor, or on a nitride, was checked. As a rough test of energies, one molecule's ligand exchanges in r²SCAN+rVV10 released this share of a whole cycle's measured heat, which includes the film's condensation: 72% for Al₂O₃. These checks, and any counts of repeated searches, are from calculations in our DFT code, another code. On our DFT code's structures for 81 cases, VASP's barriers and energies differed from that code's by a mean 0.016 eV in r²SCAN+rVV10 (1.4% of their mean size), by 0.009 eV or less in HSE06-D3(BJ) and RPBE (under 1%), and by 0.031 eV in rev-vdW-DF2 (3%). In the 38 quickest of 64 cases that were repeated whole, r²SCAN+rVV10's values differed by a median 0.013 eV (1%). But three of those searches ended with another path or site, and had values up to fourfold, or 1.5 eV, apart. RPBE has no dispersion term, so can put a state that dispersion binds, as it does a large adsorbed molecule, far too high. The methods' agreement is therefore also counted without it. A value “on a cluster” is a hybrid's on the slab, corrected to the named method on a cluster that is cut from it, and so isn't independent of that hybrid's."}, {"for": ["Zr"], "about": "Plane-wave PAW DFT on slabs in VASP 6.6.1, with no zero-point terms. A learned potential proposed the structures, r²SCAN+rVV10 converged them, and any other method is a single point on those. This sort of step missed our check against measurements. Against 4 measured apparent activation energies, of silanes with silica's OH and of water with Al–CH₃, with zero-point terms added, r²SCAN+rVV10 was off by 0.27 eV on average (31% of their mean size), and too low in 2. On the same structures the error was 0.26 eV (30%) in HSE06-D3(BJ), 0.28 eV (33%) in rev-vdW-DF2, 0.48 eV (56%) in RPBE. Of 5 differences over 0.3 eV between those cases, r²SCAN+rVV10 had the right sign in 3, and was off by 0.45 eV (55%) on average. One reference was measured in supercritical CO₂, and one is our slope through two measured rates. No barrier of a metal precursor, or on a nitride, was checked. As a rough test of energies, one molecule's ligand exchanges in r²SCAN+rVV10 released this share of a whole cycle's measured heat, which includes the film's condensation: 72% for Al₂O₃. These checks, and any counts of repeated searches, are from calculations in our DFT code, another code. On our DFT code's structures for 81 cases, VASP's barriers and energies differed from that code's by a mean 0.016 eV in r²SCAN+rVV10 (1.4% of their mean size), by 0.009 eV or less in HSE06-D3(BJ) and RPBE (under 1%), and by 0.031 eV in rev-vdW-DF2 (3%). In the 38 quickest of 64 cases that were repeated whole, r²SCAN+rVV10's values differed by a median 0.013 eV (1%). But three of those searches ended with another path or site, and had values up to fourfold, or 1.5 eV, apart. RPBE has no dispersion term, so can put a state that dispersion binds, as it does a large adsorbed molecule, far too high. The methods' agreement is therefore also counted without it."}], "members": [{"member": "Si", "note": "Its own record lists a doubt. Its barrier is out of a deeper well, in which a bond has already changed.", "r²SCAN+rVV10": 0.9, "CCSD(T) on a cluster": 0.85, "HSE06-D3(BJ)": 0.89, "rev-vdW-DF2": 0.87, "RPBE": 1.07, "ωB97M-V on a cluster": 0.81}, {"member": "Zr", "r²SCAN+rVV10": 0.76, "HSE06-D3(BJ)": 0.84, "rev-vdW-DF2": 0.77, "RPBE": 0.97}], "agreement": {"margin": 0.03, "all methods but CCSD(T) on a cluster and RPBE and ωB97M-V on a cluster": {"on_each_member's_sign": {"agree": 2, "disagree": 0}, "on_each_pair's_order": {"agree": 1, "disagree": 0}}, "all methods": {"on_each_member's_sign": {"agree": 2, "disagree": 0}, "on_each_pair's_order": {"agree": 1, "disagree": 0}}, "HSE06-D3(BJ) against r²SCAN+rVV10": {"on_each_member's_sign": {"agree": 2, "disagree": 0}, "on_each_pair's_order": {"agree": 1, "disagree": 0}, "mean_difference": 0.035, "mean_absolute_difference_as_percent_of_the_mean_size": 5.4, "mean_absolute_difference_in_changes_between_members_as_percent_of_their_mean_size": 64.3}, "rev-vdW-DF2 against r²SCAN+rVV10": {"on_each_member's_sign": {"agree": 2, "disagree": 0}, "on_each_pair's_order": {"agree": 1, "disagree": 0}, "mean_difference": -0.01, "mean_absolute_difference_as_percent_of_the_mean_size": 2.4, "mean_absolute_difference_in_changes_between_members_as_percent_of_their_mean_size": 28.6}, "RPBE against r²SCAN+rVV10": {"on_each_member's_sign": {"agree": 2, "disagree": 0}, "on_each_pair's_order": {"agree": 1, "disagree": 0}, "mean_difference": 0.19, "mean_absolute_difference_as_percent_of_the_mean_size": 22.9, "mean_absolute_difference_in_changes_between_members_as_percent_of_their_mean_size": 28.6}}}, {"quantity": "the largest rise on the whole way from the reactants to the products, any desorption included, in eV", "methods_and_checks": [{"for": ["Si"], "about": "Plane-wave PAW DFT on slabs in VASP 6.6.1, with no zero-point terms. A learned potential proposed the structures, r²SCAN+rVV10 converged them, and any other method is a single point on those. This sort of step missed our check against measurements. Against 4 measured apparent activation energies, of silanes with silica's OH and of water with Al–CH₃, with zero-point terms added, r²SCAN+rVV10 was off by 0.27 eV on average (31% of their mean size), and too low in 2. On the same structures the error was 0.26 eV (30%) in HSE06-D3(BJ), 0.28 eV (33%) in rev-vdW-DF2, 0.48 eV (56%) in RPBE. Of 5 differences over 0.3 eV between those cases, r²SCAN+rVV10 had the right sign in 3, and was off by 0.45 eV (55%) on average. One reference was measured in supercritical CO₂, and one is our slope through two measured rates. No barrier of a metal precursor, or on a nitride, was checked. As a rough test of energies, one molecule's ligand exchanges in r²SCAN+rVV10 released this share of a whole cycle's measured heat, which includes the film's condensation: 72% for Al₂O₃. These checks, and any counts of repeated searches, are from calculations in our DFT code, another code. On our DFT code's structures for 81 cases, VASP's barriers and energies differed from that code's by a mean 0.016 eV in r²SCAN+rVV10 (1.4% of their mean size), by 0.009 eV or less in HSE06-D3(BJ) and RPBE (under 1%), and by 0.031 eV in rev-vdW-DF2 (3%). In the 38 quickest of 64 cases that were repeated whole, r²SCAN+rVV10's values differed by a median 0.013 eV (1%). But three of those searches ended with another path or site, and had values up to fourfold, or 1.5 eV, apart. RPBE has no dispersion term, so can put a state that dispersion binds, as it does a large adsorbed molecule, far too high. The methods' agreement is therefore also counted without it. A value “on a cluster” is a hybrid's on the slab, corrected to the named method on a cluster that is cut from it, and so isn't independent of that hybrid's."}, {"for": ["Zr"], "about": "Plane-wave PAW DFT on slabs in VASP 6.6.1, with no zero-point terms. A learned potential proposed the structures, r²SCAN+rVV10 converged them, and any other method is a single point on those. This sort of step missed our check against measurements. Against 4 measured apparent activation energies, of silanes with silica's OH and of water with Al–CH₃, with zero-point terms added, r²SCAN+rVV10 was off by 0.27 eV on average (31% of their mean size), and too low in 2. On the same structures the error was 0.26 eV (30%) in HSE06-D3(BJ), 0.28 eV (33%) in rev-vdW-DF2, 0.48 eV (56%) in RPBE. Of 5 differences over 0.3 eV between those cases, r²SCAN+rVV10 had the right sign in 3, and was off by 0.45 eV (55%) on average. One reference was measured in supercritical CO₂, and one is our slope through two measured rates. No barrier of a metal precursor, or on a nitride, was checked. As a rough test of energies, one molecule's ligand exchanges in r²SCAN+rVV10 released this share of a whole cycle's measured heat, which includes the film's condensation: 72% for Al₂O₃. These checks, and any counts of repeated searches, are from calculations in our DFT code, another code. On our DFT code's structures for 81 cases, VASP's barriers and energies differed from that code's by a mean 0.016 eV in r²SCAN+rVV10 (1.4% of their mean size), by 0.009 eV or less in HSE06-D3(BJ) and RPBE (under 1%), and by 0.031 eV in rev-vdW-DF2 (3%). In the 38 quickest of 64 cases that were repeated whole, r²SCAN+rVV10's values differed by a median 0.013 eV (1%). But three of those searches ended with another path or site, and had values up to fourfold, or 1.5 eV, apart. RPBE has no dispersion term, so can put a state that dispersion binds, as it does a large adsorbed molecule, far too high. The methods' agreement is therefore also counted without it."}], "members": [{"member": "Si", "note": "Its own record lists a doubt. Its barrier is out of a deeper well, in which a bond has already changed.", "r²SCAN+rVV10": 1.31, "CCSD(T) on a cluster": 1.11, "HSE06-D3(BJ)": 1.3, "rev-vdW-DF2": 1.26, "RPBE": 1.07, "ωB97M-V on a cluster": 1.19}, {"member": "Zr", "r²SCAN+rVV10": 2.2, "HSE06-D3(BJ)": 2.23, "rev-vdW-DF2": 2.09, "RPBE": 1.77}], "agreement": {"margin": 0.03, "all methods but CCSD(T) on a cluster and RPBE and ωB97M-V on a cluster": {"on_each_member's_sign": {"agree": 2, "disagree": 0}, "on_each_pair's_order": {"agree": 1, "disagree": 0}}, "all methods": {"on_each_member's_sign": {"agree": 2, "disagree": 0}, "on_each_pair's_order": {"agree": 1, "disagree": 0}}, "HSE06-D3(BJ) against r²SCAN+rVV10": {"on_each_member's_sign": {"agree": 2, "disagree": 0}, "on_each_pair's_order": {"agree": 1, "disagree": 0}, "mean_difference": 0.01, "mean_absolute_difference_as_percent_of_the_mean_size": 1.1, "mean_absolute_difference_in_changes_between_members_as_percent_of_their_mean_size": 4.5}, "rev-vdW-DF2 against r²SCAN+rVV10": {"on_each_member's_sign": {"agree": 2, "disagree": 0}, "on_each_pair's_order": {"agree": 1, "disagree": 0}, "mean_difference": -0.08, "mean_absolute_difference_as_percent_of_the_mean_size": 4.6, "mean_absolute_difference_in_changes_between_members_as_percent_of_their_mean_size": 6.7}, "RPBE against r²SCAN+rVV10": {"on_each_member's_sign": {"agree": 2, "disagree": 0}, "on_each_pair's_order": {"agree": 1, "disagree": 0}, "mean_difference": -0.335, "mean_absolute_difference_as_percent_of_the_mean_size": 19.1, "mean_absolute_difference_in_changes_between_members_as_percent_of_their_mean_size": 21.3}}}, {"quantity": "the saddle's energy from the gas, in eV", "methods_and_checks": [{"for": ["Si"], "about": "Plane-wave PAW DFT on slabs in VASP 6.6.1, with no zero-point terms. A learned potential proposed the structures, r²SCAN+rVV10 converged them, and any other method is a single point on those. This sort of step missed our check against measurements. Against 4 measured apparent activation energies, of silanes with silica's OH and of water with Al–CH₃, with zero-point terms added, r²SCAN+rVV10 was off by 0.27 eV on average (31% of their mean size), and too low in 2. On the same structures the error was 0.26 eV (30%) in HSE06-D3(BJ), 0.28 eV (33%) in rev-vdW-DF2, 0.48 eV (56%) in RPBE. Of 5 differences over 0.3 eV between those cases, r²SCAN+rVV10 had the right sign in 3, and was off by 0.45 eV (55%) on average. One reference was measured in supercritical CO₂, and one is our slope through two measured rates. No barrier of a metal precursor, or on a nitride, was checked. As a rough test of energies, one molecule's ligand exchanges in r²SCAN+rVV10 released this share of a whole cycle's measured heat, which includes the film's condensation: 72% for Al₂O₃. These checks, and any counts of repeated searches, are from calculations in our DFT code, another code. On our DFT code's structures for 81 cases, VASP's barriers and energies differed from that code's by a mean 0.016 eV in r²SCAN+rVV10 (1.4% of their mean size), by 0.009 eV or less in HSE06-D3(BJ) and RPBE (under 1%), and by 0.031 eV in rev-vdW-DF2 (3%). In the 38 quickest of 64 cases that were repeated whole, r²SCAN+rVV10's values differed by a median 0.013 eV (1%). But three of those searches ended with another path or site, and had values up to fourfold, or 1.5 eV, apart. RPBE has no dispersion term, so can put a state that dispersion binds, as it does a large adsorbed molecule, far too high. The methods' agreement is therefore also counted without it. A value “on a cluster” is a hybrid's on the slab, corrected to the named method on a cluster that is cut from it, and so isn't independent of that hybrid's."}, {"for": ["Zr"], "about": "Plane-wave PAW DFT on slabs in VASP 6.6.1, with no zero-point terms. A learned potential proposed the structures, r²SCAN+rVV10 converged them, and any other method is a single point on those. This sort of step missed our check against measurements. Against 4 measured apparent activation energies, of silanes with silica's OH and of water with Al–CH₃, with zero-point terms added, r²SCAN+rVV10 was off by 0.27 eV on average (31% of their mean size), and too low in 2. On the same structures the error was 0.26 eV (30%) in HSE06-D3(BJ), 0.28 eV (33%) in rev-vdW-DF2, 0.48 eV (56%) in RPBE. Of 5 differences over 0.3 eV between those cases, r²SCAN+rVV10 had the right sign in 3, and was off by 0.45 eV (55%) on average. One reference was measured in supercritical CO₂, and one is our slope through two measured rates. No barrier of a metal precursor, or on a nitride, was checked. As a rough test of energies, one molecule's ligand exchanges in r²SCAN+rVV10 released this share of a whole cycle's measured heat, which includes the film's condensation: 72% for Al₂O₃. These checks, and any counts of repeated searches, are from calculations in our DFT code, another code. On our DFT code's structures for 81 cases, VASP's barriers and energies differed from that code's by a mean 0.016 eV in r²SCAN+rVV10 (1.4% of their mean size), by 0.009 eV or less in HSE06-D3(BJ) and RPBE (under 1%), and by 0.031 eV in rev-vdW-DF2 (3%). In the 38 quickest of 64 cases that were repeated whole, r²SCAN+rVV10's values differed by a median 0.013 eV (1%). But three of those searches ended with another path or site, and had values up to fourfold, or 1.5 eV, apart. RPBE has no dispersion term, so can put a state that dispersion binds, as it does a large adsorbed molecule, far too high. The methods' agreement is therefore also counted without it."}], "members": [{"member": "Si", "note": "Its own record lists a doubt. Its barrier is out of a deeper well, in which a bond has already changed.", "r²SCAN+rVV10": 0.38, "CCSD(T) on a cluster": 0.48, "HSE06-D3(BJ)": 0.41, "rev-vdW-DF2": 0.38, "RPBE": 1.03, "ωB97M-V on a cluster": 0.42}, {"member": "Zr", "r²SCAN+rVV10": 0.27, "HSE06-D3(BJ)": 0.35, "rev-vdW-DF2": 0.31, "RPBE": 0.78}], "agreement": {"margin": 0.03, "all methods but CCSD(T) on a cluster and RPBE and ωB97M-V on a cluster": {"on_each_member's_sign": {"agree": 2, "disagree": 0}, "on_each_pair's_order": {"agree": 1, "disagree": 0}}, "all methods": {"on_each_member's_sign": {"agree": 2, "disagree": 0}, "on_each_pair's_order": {"agree": 1, "disagree": 0}}, "HSE06-D3(BJ) against r²SCAN+rVV10": {"on_each_member's_sign": {"agree": 2, "disagree": 0}, "on_each_pair's_order": {"agree": 1, "disagree": 0}, "mean_difference": 0.055, "mean_absolute_difference_as_percent_of_the_mean_size": 16.9, "mean_absolute_difference_in_changes_between_members_as_percent_of_their_mean_size": 45.5}, "rev-vdW-DF2 against r²SCAN+rVV10": {"on_each_member's_sign": {"agree": 2, "disagree": 0}, "on_each_pair's_order": {"agree": 1, "disagree": 0}, "mean_difference": 0.02, "mean_absolute_difference_as_percent_of_the_mean_size": 6.2, "mean_absolute_difference_in_changes_between_members_as_percent_of_their_mean_size": 36.4}, "RPBE against r²SCAN+rVV10": {"on_each_member's_sign": {"agree": 2, "disagree": 0}, "on_each_pair's_order": {"agree": 1, "disagree": 0}, "mean_difference": 0.58, "mean_absolute_difference_as_percent_of_the_mean_size": 178.5, "mean_absolute_difference_in_changes_between_members_as_percent_of_their_mean_size": 127.3}}}, {"quantity": "the adsorption energy, in eV", "methods_and_checks": [{"for": ["Si"], "about": "Plane-wave PAW DFT on slabs in VASP 6.6.1, with no zero-point terms. A learned potential proposed the structures, r²SCAN+rVV10 converged them, and any other method is a single point on those. This sort of step missed our check against measurements. Against 4 measured apparent activation energies, of silanes with silica's OH and of water with Al–CH₃, with zero-point terms added, r²SCAN+rVV10 was off by 0.27 eV on average (31% of their mean size), and too low in 2. On the same structures the error was 0.26 eV (30%) in HSE06-D3(BJ), 0.28 eV (33%) in rev-vdW-DF2, 0.48 eV (56%) in RPBE. Of 5 differences over 0.3 eV between those cases, r²SCAN+rVV10 had the right sign in 3, and was off by 0.45 eV (55%) on average. One reference was measured in supercritical CO₂, and one is our slope through two measured rates. No barrier of a metal precursor, or on a nitride, was checked. As a rough test of energies, one molecule's ligand exchanges in r²SCAN+rVV10 released this share of a whole cycle's measured heat, which includes the film's condensation: 72% for Al₂O₃. These checks, and any counts of repeated searches, are from calculations in our DFT code, another code. On our DFT code's structures for 81 cases, VASP's barriers and energies differed from that code's by a mean 0.016 eV in r²SCAN+rVV10 (1.4% of their mean size), by 0.009 eV or less in HSE06-D3(BJ) and RPBE (under 1%), and by 0.031 eV in rev-vdW-DF2 (3%). In the 38 quickest of 64 cases that were repeated whole, r²SCAN+rVV10's values differed by a median 0.013 eV (1%). But three of those searches ended with another path or site, and had values up to fourfold, or 1.5 eV, apart. RPBE has no dispersion term, so can put a state that dispersion binds, as it does a large adsorbed molecule, far too high. The methods' agreement is therefore also counted without it. A value “on a cluster” is a hybrid's on the slab, corrected to the named method on a cluster that is cut from it, and so isn't independent of that hybrid's."}, {"for": ["Zr"], "about": "Plane-wave PAW DFT on slabs in VASP 6.6.1, with no zero-point terms. A learned potential proposed the structures, r²SCAN+rVV10 converged them, and any other method is a single point on those. This sort of step missed our check against measurements. Against 4 measured apparent activation energies, of silanes with silica's OH and of water with Al–CH₃, with zero-point terms added, r²SCAN+rVV10 was off by 0.27 eV on average (31% of their mean size), and too low in 2. On the same structures the error was 0.26 eV (30%) in HSE06-D3(BJ), 0.28 eV (33%) in rev-vdW-DF2, 0.48 eV (56%) in RPBE. Of 5 differences over 0.3 eV between those cases, r²SCAN+rVV10 had the right sign in 3, and was off by 0.45 eV (55%) on average. One reference was measured in supercritical CO₂, and one is our slope through two measured rates. No barrier of a metal precursor, or on a nitride, was checked. As a rough test of energies, one molecule's ligand exchanges in r²SCAN+rVV10 released this share of a whole cycle's measured heat, which includes the film's condensation: 72% for Al₂O₃. These checks, and any counts of repeated searches, are from calculations in our DFT code, another code. On our DFT code's structures for 81 cases, VASP's barriers and energies differed from that code's by a mean 0.016 eV in r²SCAN+rVV10 (1.4% of their mean size), by 0.009 eV or less in HSE06-D3(BJ) and RPBE (under 1%), and by 0.031 eV in rev-vdW-DF2 (3%). In the 38 quickest of 64 cases that were repeated whole, r²SCAN+rVV10's values differed by a median 0.013 eV (1%). But three of those searches ended with another path or site, and had values up to fourfold, or 1.5 eV, apart. RPBE has no dispersion term, so can put a state that dispersion binds, as it does a large adsorbed molecule, far too high. The methods' agreement is therefore also counted without it."}], "members": [{"member": "Si", "note": "Its own record lists a doubt. Its barrier is out of a deeper well, in which a bond has already changed.", "r²SCAN+rVV10": -0.41, "CCSD(T) on a cluster": -0.37, "HSE06-D3(BJ)": -0.4, "rev-vdW-DF2": -0.37, "RPBE": -0.04, "ωB97M-V on a cluster": -0.37}, {"member": "Zr", "r²SCAN+rVV10": -0.49, "HSE06-D3(BJ)": -0.49, "rev-vdW-DF2": -0.46, "RPBE": -0.19}], "agreement": {"margin": 0.03, "all methods but CCSD(T) on a cluster and RPBE and ωB97M-V on a cluster": {"on_each_member's_sign": {"agree": 2, "disagree": 0}, "on_each_pair's_order": {"agree": 1, "disagree": 0}}, "all methods": {"on_each_member's_sign": {"agree": 2, "disagree": 0}, "on_each_pair's_order": {"agree": 1, "disagree": 0}}, "HSE06-D3(BJ) against r²SCAN+rVV10": {"on_each_member's_sign": {"agree": 2, "disagree": 0}, "on_each_pair's_order": {"agree": 1, "disagree": 0}, "mean_difference": 0.005, "mean_absolute_difference_as_percent_of_the_mean_size": 1.1, "mean_absolute_difference_in_changes_between_members_as_percent_of_their_mean_size": 12.5}, "rev-vdW-DF2 against r²SCAN+rVV10": {"on_each_member's_sign": {"agree": 2, "disagree": 0}, "on_each_pair's_order": {"agree": 1, "disagree": 0}, "mean_difference": 0.035, "mean_absolute_difference_as_percent_of_the_mean_size": 7.8, "mean_absolute_difference_in_changes_between_members_as_percent_of_their_mean_size": 12.5}, "RPBE against r²SCAN+rVV10": {"on_each_member's_sign": {"agree": 2, "disagree": 0}, "on_each_pair's_order": {"agree": 1, "disagree": 0}, "mean_difference": 0.335, "mean_absolute_difference_as_percent_of_the_mean_size": 74.4, "mean_absolute_difference_in_changes_between_members_as_percent_of_their_mean_size": 87.5}}}, {"quantity": "the reaction energy, in eV", "methods_and_checks": [{"for": ["Si"], "about": "Plane-wave PAW DFT on slabs in VASP 6.6.1, with no zero-point terms. A learned potential proposed the structures, r²SCAN+rVV10 converged them, and any other method is a single point on those. This sort of step missed our check against measurements. Against 4 measured apparent activation energies, of silanes with silica's OH and of water with Al–CH₃, with zero-point terms added, r²SCAN+rVV10 was off by 0.27 eV on average (31% of their mean size), and too low in 2. On the same structures the error was 0.26 eV (30%) in HSE06-D3(BJ), 0.28 eV (33%) in rev-vdW-DF2, 0.48 eV (56%) in RPBE. Of 5 differences over 0.3 eV between those cases, r²SCAN+rVV10 had the right sign in 3, and was off by 0.45 eV (55%) on average. One reference was measured in supercritical CO₂, and one is our slope through two measured rates. No barrier of a metal precursor, or on a nitride, was checked. As a rough test of energies, one molecule's ligand exchanges in r²SCAN+rVV10 released this share of a whole cycle's measured heat, which includes the film's condensation: 72% for Al₂O₃. These checks, and any counts of repeated searches, are from calculations in our DFT code, another code. On our DFT code's structures for 81 cases, VASP's barriers and energies differed from that code's by a mean 0.016 eV in r²SCAN+rVV10 (1.4% of their mean size), by 0.009 eV or less in HSE06-D3(BJ) and RPBE (under 1%), and by 0.031 eV in rev-vdW-DF2 (3%). In the 38 quickest of 64 cases that were repeated whole, r²SCAN+rVV10's values differed by a median 0.013 eV (1%). But three of those searches ended with another path or site, and had values up to fourfold, or 1.5 eV, apart. RPBE has no dispersion term, so can put a state that dispersion binds, as it does a large adsorbed molecule, far too high. The methods' agreement is therefore also counted without it. A value “on a cluster” is a hybrid's on the slab, corrected to the named method on a cluster that is cut from it, and so isn't independent of that hybrid's."}, {"for": ["Zr"], "about": "Plane-wave PAW DFT on slabs in VASP 6.6.1, with no zero-point terms. A learned potential proposed the structures, r²SCAN+rVV10 converged them, and any other method is a single point on those. This sort of step missed our check against measurements. Against 4 measured apparent activation energies, of silanes with silica's OH and of water with Al–CH₃, with zero-point terms added, r²SCAN+rVV10 was off by 0.27 eV on average (31% of their mean size), and too low in 2. On the same structures the error was 0.26 eV (30%) in HSE06-D3(BJ), 0.28 eV (33%) in rev-vdW-DF2, 0.48 eV (56%) in RPBE. Of 5 differences over 0.3 eV between those cases, r²SCAN+rVV10 had the right sign in 3, and was off by 0.45 eV (55%) on average. One reference was measured in supercritical CO₂, and one is our slope through two measured rates. No barrier of a metal precursor, or on a nitride, was checked. As a rough test of energies, one molecule's ligand exchanges in r²SCAN+rVV10 released this share of a whole cycle's measured heat, which includes the film's condensation: 72% for Al₂O₃. These checks, and any counts of repeated searches, are from calculations in our DFT code, another code. On our DFT code's structures for 81 cases, VASP's barriers and energies differed from that code's by a mean 0.016 eV in r²SCAN+rVV10 (1.4% of their mean size), by 0.009 eV or less in HSE06-D3(BJ) and RPBE (under 1%), and by 0.031 eV in rev-vdW-DF2 (3%). In the 38 quickest of 64 cases that were repeated whole, r²SCAN+rVV10's values differed by a median 0.013 eV (1%). But three of those searches ended with another path or site, and had values up to fourfold, or 1.5 eV, apart. RPBE has no dispersion term, so can put a state that dispersion binds, as it does a large adsorbed molecule, far too high. The methods' agreement is therefore also counted without it."}], "members": [{"member": "Si", "note": "Its own record lists a doubt. Its barrier is out of a deeper well, in which a bond has already changed.", "r²SCAN+rVV10": 0.65, "HSE06-D3(BJ)": 0.68, "rev-vdW-DF2": 0.64, "RPBE": 0.69}, {"member": "Zr", "r²SCAN+rVV10": 1.63, "HSE06-D3(BJ)": 1.68, "rev-vdW-DF2": 1.56, "RPBE": 1.55}], "agreement": {"margin": 0.03, "all methods but RPBE": {"on_each_member's_sign": {"agree": 2, "disagree": 0}, "on_each_pair's_order": {"agree": 1, "disagree": 0}}, "all methods": {"on_each_member's_sign": {"agree": 2, "disagree": 0}, "on_each_pair's_order": {"agree": 1, "disagree": 0}}, "HSE06-D3(BJ) against r²SCAN+rVV10": {"on_each_member's_sign": {"agree": 2, "disagree": 0}, "on_each_pair's_order": {"agree": 1, "disagree": 0}, "mean_difference": 0.04, "mean_absolute_difference_as_percent_of_the_mean_size": 3.5, "mean_absolute_difference_in_changes_between_members_as_percent_of_their_mean_size": 2.0}, "rev-vdW-DF2 against r²SCAN+rVV10": {"on_each_member's_sign": {"agree": 2, "disagree": 0}, "on_each_pair's_order": {"agree": 1, "disagree": 0}, "mean_difference": -0.04, "mean_absolute_difference_as_percent_of_the_mean_size": 3.5, "mean_absolute_difference_in_changes_between_members_as_percent_of_their_mean_size": 6.1}, "RPBE against r²SCAN+rVV10": {"on_each_member's_sign": {"agree": 2, "disagree": 0}, "on_each_pair's_order": {"agree": 1, "disagree": 0}, "mean_difference": -0.02, "mean_absolute_difference_as_percent_of_the_mean_size": 5.3, "mean_absolute_difference_in_changes_between_members_as_percent_of_their_mean_size": 12.2}}}]}